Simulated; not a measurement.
{"formula": "BiRuO5", "space_group": "P1", "property": "band gap", "method": {"name": "HSE06, without phonons or spin–orbit coupling", "program": "dft", "known_error": "In our one test on a magnet of a 4d or 5d metal HSE06's gap was about 2 eV wider than the measured one, and in 44 magnetic insulators of 3d metals it missed by 0.7 eV on average."}, "notes": ["Whether the gap is direct is judged in the zone of the magnetic cell, which is twice as large as the crystal's primitive cell and folds its bands.", "Spin–orbit coupling, which is left out, may narrow or close this gap.", "In our tests on 266 insulators with bismuth, it took 0.45 eV off the gap in the median, and up to 1.7.", "HSE06 with spin–orbit coupling isn't set up here for magnets.", "An atomic sphere holds only a third to three quarters of a 4d or 5d ion's spin.", "The remaining notes are on the crystal's structure and ground state.", "The ground state's two gaps alone don't show whether spin–orbit coupling has inverted the bands.", "The magnetic orders were compared without spin–orbit coupling, which is strong on Ru, and can change which is lowest.", "r²SCAN+rVV10 can choose the wrong magnetic order, or give one to a crystal that really has none."], "caution": "Some of these results are doubtful; see the notes after them.", "values": {"band_gap_eV": 1.12, "gap_type": "indirect", "least_direct_gap_eV": 1.26, "band_gap_with_spin_orbit_eV": null, "sizes_of_the_largest_moments_within_atomic_spheres_μB": {"Ru": 0.51, "O": 0.13}}, "structure": {"cell": {"a": 5.632, "b": 5.713, "c": 8.092, "alpha": 111.01, "beta": 90.32, "gamma": 113}, "sites": [["Bi", "1a", 0, 0, 0], ["Bi", "1a", 0.4127, 0.7757, 0.6358], ["Ru", "1a", 0.4056, 0.6367, 0.0677], ["Ru", "1a", 0.7871, 0.3442, 0.5823], ["O", "1a", 0.0793, 0.3418, 0.5019], ["O", "1a", 0.0512, 0.743, 0.7529], ["O", "1a", 0.2399, 0.3286, 0.8787], ["O", "1a", 0.259, 0.4753, 0.215], ["O", "1a", 0.2801, 0.8886, 0.1281], ["O", "1a", 0.5765, 0.0014, 0.4353], ["O", "1a", 0.6277, 0.5061, 0.5052], ["O", "1a", 0.5832, 0.8164, 0.8846], ["O", "1a", 0.7112, 0.2635, 0.7703], ["O", "1a", 0.7385, 0.7283, 0.1396]], "relaxed_in": "r²SCAN+rVV10", "starting_structure": "a calculated one from the Alexandria database"}, "ground_state": {"method": "r²SCAN+rVV10", "program": "dft", "energy_above_hull_meV_per_atom": 159, "band_gap_eV": 0.28, "band_gap_with_spin_orbit_eV": 0.24, "magnetic_order": "antiferromagnetic"}, "notes_on_the_results": {"notes": ["HSE06 can hold up moments and open a false gap in a compound of a 4d or 5d metal that is really a metal, as many ruthenates and molybdates are.", "The remaining notes are on the crystal's structure and ground state.", "The crystal's relaxation moved far from the starting structure."]}, "run_times": {"this_property": ["HSE06 single point with band energies, 3 runs (28 atoms, 24 k-points, spin-polarised): from 2.3 min (bands at 14 k-points) to 2.4 min (bands at 15 k-points) on 32 vCPUs (AMD EPYC), summing to 7.0 min."]}}